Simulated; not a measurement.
{"material": "amorphous Mg₃₅Al₃₁Si₁₈Y₁₆ oxide", "family": "silicate, aluminate and oxynitride glasses", "design": {"Al": 31, "Mg": 35, "Sr": 0, "La": 0, "Y": 16, "Sc": 0, "Ta": 0, "Ti": 0, "nitrogen": 0}, "nominal_atomic_percent": {"Mg": 14.49, "Al": 12.84, "Si": 7.45, "Y": 6.62, "O": 58.59}, "method": "A learned potential (a NEP fitted to r²SCAN) cooled 16 melts of about 401 atoms from 3552 K at 7 K/ps in LAMMPS. Anions were kept from pairing in the melts, and any percentage of N in the name is of the anions. The densities and neighbours are the potential's, at 300 K, over the 16 that stayed amorphous. The mean coordination counts the anions around a cation, which lie within 2.4 Å of Al, 2.7 Å of Mg, 2.1 Å of Si and 3 Å of Y. The neighbours are counted in the same way. The rest are means over small cells, which the potential quenched faster. r²SCAN in the DFT code relaxed the atoms without spin, in a cell whose volume the potential had set, and HSE06 was run on the result. A gap lies between a cell's highest filled and lowest empty levels at Γ, so tail and defect states count. The formation energy is from the elements' crystals and O₂ and N₂ molecules, with no correction. The quench is many orders of magnitude faster than any real melt's, and the glass has no hydrogen or pores, so a deposited film may be denser or lighter. This composition may crystallise or unmix when it is really melted.", "check_against_measurements": {"summary": "This method's density was compared with 56 measurements on bulk silicate, aluminate and oxynitride glasses, of which 23 were new after the potential's last refit. It was 4% low on average and 11% low at worst, in the only glass with Ta, and a change between two glasses was off by 3.7% (root mean square). Only one glass had Ti, and every one with nitrogen also had Mg, Sr, Sc, Y or La. The number density is the same quantity over the known mean mass, so it has the same errors. No deposited film was compared, and nor was any gap, formation energy or coordination number.", "properties": {"density": {"bar": "met", "least_change_taken_as_resolved": "8%"}, "number density": {"bar": "met", "least_change_taken_as_resolved": "8%"}}}, "density_g_per_cm3": {"mean": 3.264, "standard_error": 0.008}, "atoms_per_nm3": {"mean": 80.733, "standard_error": 0.186}, "mean_coordination": {"mean": 4.772, "standard_error": 0.013}, "formation_energy_ev_per_atom": {"mean": -3.129, "standard_error": 0.005}, "r2scan_gap_ev": {"mean": 4.098, "standard_error": 0.085}, "hse06_gap_ev": {"mean": 5.155, "standard_error": 0.086}, "each_glass_density_g_per_cm3": [3.28, 3.256, 3.222, 3.317, 3.246, 3.282, 3.244, 3.294, 3.259, 3.286, 3.221, 3.231, 3.283, 3.221, 3.285, 3.296], "neighbours": {"Al": {"O": {"number": 4.166, "distance_angstrom": 1.79}}, "Mg": {"O": {"number": 4.876, "distance_angstrom": 2.091}}, "Si": {"O": {"number": 4.006, "distance_angstrom": 1.638}}, "Y": {"O": {"number": 6.579, "distance_angstrom": 2.372}}}, "small_cells": {"asked": 6, "relaxed": 6, "with_hse06": 6, "whose_relaxation_ended_early": 0, "with_crystalline_order": 0}, "run_times": ["a learned potential's quench at 7 K/ps in LAMMPS, 4 melts to a run, 4 runs (401 atoms): 3,348 to 4,242 s each on 4 vCPUs (AMD EPYC).", "a learned potential's quench of 6 small cells in LAMMPS (82 atoms): 258 s on 4 vCPUs (AMD EPYC).", "r²SCAN relaxation, 6 runs (80 to 82 atoms): 24 to 65 s each on 16 vCPUs (Intel Xeon).", "r²SCAN single point, 6 runs (80 to 82 atoms): 6 to 16 s each on 16 vCPUs (AMD EPYC, Intel Xeon).", "HSE06 single point, 6 runs (80 to 82 atoms): 12 to 26 s each on 16 vCPUs (AMD EPYC, Intel Xeon)."]}